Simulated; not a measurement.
{"formula": "La2RuCu3Ge4", "space_group": "P-4m2", "property": "plasma frequency and Fermi velocity", "method": {"name": "r²SCAN", "program": "The DFT code and BoltzTraP2 26.3.1", "known_error": "In our tests on 28 metals, its plasma frequencies missed the measured ones by 13% in the median and were mostly too high, most of all in the magnets Fe and FeSn, at 1.7 and 2.6 times the measured."}, "notes": ["BoltzTraP2 interpolated the bands from 16422 irreducible k-points. The sums over the Fermi surface are at 300 K, without spin–orbit coupling. The plasma frequency is Drude's, unscreened. All electrons are taken to have one mean free path λ, which isn't calculated. Correlations that make electrons heavier are left out.", "These are the figures of the magnetic order that is given, and can change much with that order."], "caution": "The crystal's structure or ground state is in some doubt; see the notes after the results.", "values": {"plasma_frequency_eV": 2.97, "rms_fermi_velocity_1e5_m_per_s": 3.7, "resistivity_times_mean_free_path_1e-16_ohm_m2": 23.1, "lowest_plasma_frequency_eV": 2.52, "highest_plasma_frequency_eV": 3.17, "resistivity_times_mean_free_path_along_best_axis_1e-16_ohm_m2": 21.0, "resistivity_times_mean_free_path_along_worst_axis_1e-16_ohm_m2": 28.8}, "structure": {"cell": {"a": 4.243, "c": 10.107}, "sites": [["La", "2g", 0, 0.5, 0.2526], ["Ru", "1a", 0, 0, 0], ["Cu", "1b", 0.5, 0.5, 0], ["Cu", "2g", 0, 0.5, 0.6265], ["Ge", "1c", 0.5, 0.5, 0.5], ["Ge", "1d", 0, 0, 0.5], ["Ge", "2g", 0, 0.5, 0.8717]], "relaxed_in": "r²SCAN", "starting_structure": "a calculated one from the Alexandria database"}, "ground_state": {"method": "r²SCAN", "program": "dft", "energy_above_hull_meV_per_atom": 88, "magnetic_order": "antiferromagnetic"}, "notes_on_the_results": {"notes": ["The plasma frequency is 3.17 eV in the ab plane and 2.52 along c, with a root mean square of 2.97. On their own k-mesh, these sums have 0.45 states per eV and atom at the Fermi level.", "The resistivity times λ is 21.0 × 10⁻¹⁶ Ω m² in the ab plane and 28.8 along c, with a harmonic mean of 23.1.", "The remaining notes are on the crystal's structure and ground state.", "Only some starts reach its moments, and DFT often gives such a metal moments that the real one lacks, so this one's may not be real.", "The ground state leaves out spin–orbit coupling, which is strong on Ru, and can change or remove the moments, and with them the order and any gap."]}, "run_times": {"this_property": ["r²SCAN single point with band energies, 89 runs (20 atoms, 243 k-points, spin-polarised): from 87 s (bands at 161 k-points) to 11 min (bands at 360 k-points) on 16 vCPUs, summing to 10 h.", "BoltzTraP2, band interpolation and Boltzmann transport, 6 runs (20 atoms, 16 bands): from 5 s (30 irreducible k-points) to 90 s (2,669 irreducible k-points) on 4 vCPUs (AMD EPYC), summing to 2.2 min.", "BoltzTraP2, band interpolation and Boltzmann transport, 2 runs (20 atoms, 16 bands): 4.7 min (7,560 irreducible k-points) and 23 min (16,422 irreducible k-points) on 32 vCPUs (AMD EPYC).", "Together these used 179 vCPU-hours."]}}